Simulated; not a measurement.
{"formula": "Y2Pd4Ga5", "space_group": "Fmmm", "property": "electric field gradients and quadrupole couplings", "method": {"name": "r²SCAN", "program": "our DFT code", "known_error": "In our tests on 74 crystals, 83 quadrupole couplings of various elements lay typically 10% from the measured ones, and within 25% four times in five, though small ones can be far off."}, "notes": ["The gradients are for atoms at rest. Vzz is the tensor's principal value of largest size. A coupling is the size of eQVzz/h, for the isotope's tabulated quadrupole moment Q (Stone, IAEA, INDC(NDS)-0833, 2021). A site's number counts its element's sites in the structure's order.", "The gradient at Pd is what is left of large parts that cancel. In our repeats of gradients over 0.3 × 10²¹ V/m² that passed our other checks, our DFT code's and VASP's sizes differed by over a quarter at 3 of 36 sites of Pd and 12 of 55 of Pt."], "caution": "Some of these results are doubtful; see the notes after them.", "values": {"sites": {"Y": {"Vzz_1e21_V_per_m2": 10.6, "asymmetry": 0.1}, "Pd": {"Vzz_1e21_V_per_m2": -3.02, "asymmetry": 0.76, "isotope": "105Pd", "quadrupole_coupling_size_MHz": 48.2, "highest_NQR_line_MHz": 13.3}, "Ga1": {"Vzz_1e21_V_per_m2": -8.21, "asymmetry": 0.08, "Vzz_axis": "along c", "isotope": "69Ga", "quadrupole_coupling_size_MHz": 33.9, "highest_NQR_line_MHz": 17.0}, "Ga2": {"Vzz_1e21_V_per_m2": -5.02, "asymmetry": 0.4, "Vzz_axis": "along c", "isotope": "69Ga", "quadrupole_coupling_size_MHz": 20.7, "highest_NQR_line_MHz": 10.6}, "Ga3": {"Vzz_1e21_V_per_m2": -10.5, "asymmetry": 0.67, "Vzz_axis": "along c", "isotope": "69Ga", "quadrupole_coupling_size_MHz": 43.5, "highest_NQR_line_MHz": 23.3}}}, "structure": {"cell": {"a": 5.342, "b": 9.071, "c": 16.409}, "sites": [["Y", "8i", 0, 0, 0.3749], ["Pd", "16m", 0, 0.1612, 0.1304], ["Ga", "4a", 0, 0, 0], ["Ga", "8e", 0.25, 0.25, 0], ["Ga", "8f", 0.25, 0.25, 0.25]], "relaxed_in": "r²SCAN", "starting_structure": "a calculated one from the Alexandria database"}, "ground_state": {"method": "r²SCAN", "program": "our DFT code", "energy_above_hull_meV_per_atom": 34, "magnetic_order": "none"}, "notes_on_the_results": {"notes": ["By Löwdin's projections, Ga1's p orbital along the axis of Vzz holds 0.98 electrons, and the two across it 0.74 each on average; Ga2's p orbital along the axis of Vzz holds 0.89 electrons, and the two across it 0.74 each on average; Ga3's p orbital along the axis of Vzz holds 0.91 electrons, and the two across it 0.72 each on average. These counts move charge from anions to cations, so they compare only between sites with like neighbours, and to about 0.03 electron. In our tests such counts followed large changes of a gradient, but not always those of about 10%.", "At Y and Pd, a coarser mesh of k-points may change the gradient by up to a quarter, or by 0.04 × 10²¹ V/m² where it is small."]}, "run_times": {"this_property": ["Our DFT code, r²SCAN single point with electric field gradients (11 atoms, 1,029 k-points): 22 s on 16 vCPUs (AMD EPYC).", "Our DFT code, r²SCAN single point with electric field gradients (11 atoms, 448 k-points): 30 s on 4 vCPUs (AMD EPYC).", "Our DFT code, r²SCAN single point (11 atoms, 448 k-points): 43 s on 4 vCPUs (AMD EPYC).", "Together these used 11 vCPU-minutes."]}}